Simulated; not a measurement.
{"formula": "Ba2NiH6", "space_group": "Cmce", "property": "band gap", "method": {"name": "HSE06, without phonons or spin–orbit coupling, but for the values that name the coupling", "program": "dft", "known_error": "In our tests on eight compounds of Cr, Fe, Co or Ni without moments, HSE06's gap was always wider than the measured one, by 0.5 to 2.3 eV, about as much as it lay above plain r²SCAN's."}, "notes": ["HSE06's band edges were sought on its k-mesh, at points where the ground state's bands lie at or near their edges, and where its own levels pointed to a narrower gap. So a place that symmetry doesn't fix is usually taken from those bands, and is only rough.", "Coordinates of k are in the reciprocal axes of the conventional cell."], "structure": {"cell": {"a": 14.641, "b": 5.801, "c": 5.801}, "sites": [["Ba", "8d", 0.3606, 0, 0], ["Ni", "4a", 0, 0, 0], ["H", "8d", 0.1045, 0, 0], ["H", "8e", 0.25, 0.2501, 0.25], ["H", "8f", 0, 0.189, 0.189]], "relaxed_in": "r²SCAN", "starting_structure": "a guess, made by putting other elements into another crystal's structure, and relaxing or resizing it with learned potentials"}, "values": {"band_gap_eV": 2.69, "gap_type": "indirect, but nearly direct", "valence_top_at": "near k = (0.19, 0.25, 0.25)", "conduction_bottom_at": "near k = (1, 0, 0.43)", "least_direct_gap_eV": 2.7, "least_direct_gap_at": "near k = (1, 0, 0.43)", "band_gap_with_spin_orbit_eV": 2.68}, "ground_state": {"method": "r²SCAN", "program": "dft", "energy_above_hull_meV_per_atom": 0, "band_gap_eV": 1.3, "magnetic_order": "none"}, "notes_on_the_results": {"notes": ["The gap with spin–orbit coupling is HSE06's, less the 0.01 eV that the coupling takes from the gap in r²SCAN on this structure."]}, "run_times": {"this_property": ["HSE06 single point with band energies (18 atoms, 75 k-points, bands at 10 k-points): 29 s on 16 vCPUs (Intel Xeon).", "r²SCAN+SOC single point with band energies (18 atoms, 36 k-points, with a search for the band edges over many further k-points): 8 s on 16 vCPUs (Intel Xeon).", "Together these used 9.9 vCPU-minutes.", "Of these, the runs added for a study of the band edges with spin–orbit coupling (methods run: r²SCAN+SOC) used 2.1 vCPU-minutes.", "A calculation may also rest on runs that weren't added for it."]}}